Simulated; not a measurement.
{"formula": "CuAu8In2", "space_group": "C2/m", "property": "relaxed structure and formation energy", "method": {"name": "r²SCAN", "program": "dft", "known_error": "On alloys and other crystals with few anions or none in our tests, it missed measured formation enthalpies by 0.05 eV per atom and volumes by 1.5% on average. Its competing phases and elements may have used any of our builds. Put on one zero, their energies agreed within 0.13 meV per atom in nine of ten, but about one magnetic run in fifty ended in another state."}, "notes": ["The values with spin–orbit coupling rest on a further run, with no atom moved. All the others leave it out.", "The hull is built from a list of measured and predicted phases of these elements, in the same method. Most of those were relaxed by a learned potential and then loosely by DFT, which in a few left the potential's cell as it was.", "In our tests the cohesive energies of 22 transition metals missed by 0.4 eV per atom on average, and a compound carries its elements' errors in proportion.", "The states at the Fermi level are averaged over about 0.1 eV.", "A label such as Au1 counts that element's sites, in the structure's order.", "The formation energy is relative to fcc Cu, fcc Au and tetragonal In.", "Our list of phases has no other structure of this formula, so none was compared."], "values": {"formation_energy_eV_per_atom": -0.095, "energy_above_hull_meV_per_atom": 21, "cohesive_energy_eV_per_atom": 3.37, "band_gap_eV": 0.0, "states_at_fermi_level_per_eV_per_atom": 0.27, "unenhanced_sommerfeld_coefficient_mJ_per_K2_per_mol_of_atoms": 0.64, "density_g_per_cm3": 15.85, "volume_Å3_per_atom": 17.8, "magnetic_order": "none", "formation_energy_with_spin_orbit_eV_per_atom": -0.095, "band_gap_with_spin_orbit_eV": 0.0, "states_at_fermi_level_with_spin_orbit_per_eV_per_atom": 0.27, "dimensions_of_bonding": 3, "is_polar": false, "nearest_neighbours_Å": {"Cu–Au": 2.64, "Au–Au": 2.79, "Au–In": 2.84}, "neighbours": {"Cu": "8 Au (2 at 2.64, 2 at 2.70 and 4 at 2.76 Å) and 4 In at 3.20 Å [distorted cuboctahedron]", "Au1": "1 Cu at 2.64 Å, 9 Au (7 at 2.79 to 3.02 and 2 at 3.38 Å) and 2 In at 2.84 Å", "Au2": "1 Cu at 2.70 Å, 6 Au at 2.81 to 2.98 Å and 3 In (2 at 2.86 and 1 at 3.02 Å)", "Au3": "9 Au at 2.85 to 3.38 Å and 3 In (2 at 2.91 and 1 at 2.96 Å)", "Au4": "2 Cu at 2.76 Å, 2 In at 2.87 and 2.94 Å and 8 Au at 2.92 to 3.15 Å", "In": "10 Au at 2.84 to 3.02 Å and 2 Cu at 3.20 Å"}, "lowest_mixture_of_other_formulas": [{"formula": "Au10In3", "space_group": "P6_3/m", "share_of_atoms": 0.675, "formation_energy_eV_per_atom": -0.131, "structure_is_from": "the Materials Project"}, {"formula": "CuAu2", "space_group": "I4/mmm", "share_of_atoms": 0.273, "formation_energy_eV_per_atom": -0.046, "structure_is_from": "Alexandria"}, {"formula": "AuIn", "space_group": "Cmcm", "share_of_atoms": 0.052, "formation_energy_eV_per_atom": -0.28, "structure_is_from": "our own calculations"}], "energy_above_that_mixture_meV_per_atom": 21}, "structure": {"cell": {"a": 15.381, "b": 4.339, "c": 5.921, "beta": 97.8}, "sites": [["Cu", "2a", 0, 0, 0], ["Au", "4i", 0.0815, 0, 0.4217], ["Au", "4i", 0.1628, 0, 0.8766], ["Au", "4i", 0.2631, 0, 0.3445], ["Au", "4i", 0.4604, 0, 0.2559], ["In", "4i", 0.3546, 0, 0.8182]], "relaxed_in": "r²SCAN", "before_relaxation": {"source": "a calculated one from the Alexandria database", "space_group": "C2/m", "cell": {"a": 15.249, "b": 4.226, "c": 6.497, "beta": 105.47}, "sites": [["Cu", "2a", 0, 0, 0], ["Au", "4i", 0.0868, 0, 0.4431], ["Au", "4i", 0.1723, 0, 0.9039], ["Au", "4i", 0.2767, 0, 0.3607], ["Au", "4i", 0.4613, 0, 0.2556], ["In", "4i", 0.3584, 0, 0.8161]]}}, "notes_on_the_results": {"notes": ["DFT reaches this structure both by itself and after a learned potential has taken the relaxation's first steps. No distortion of lower symmetry was looked for, except any that an order of spins or orbitals brings, so the crystal may be unstable against one.", "No lower state came from starting with parallel spins."]}, "run_times": {"relaxation_and_ground_state": ["The learned potential PET-MAD, first guess at the structure, which DFT may not use (11 atoms): 14 s on 4 vCPUs (AMD EPYC).", "r²SCAN single point, 3 runs (11 atoms): from 32 s to 35 s (both of those: 48 k-points, spin-polarised) on 4 vCPUs (Intel Xeon), summing to 99 s.", "r²SCAN single point, 3 runs (11 atoms): from 8 s (196 k-points, spin-polarised, light settings) to 9 s (540 k-points) on 16 vCPUs (AMD EPYC), summing to 25 s.", "r²SCAN relaxation, 5 runs (11 atoms): from 6 s (80 k-points, 2 steps) to 21 s (540 k-points, 8 steps) on 16 vCPUs, summing to 65 s.", "r²SCAN single point with band energies (11 atoms, 240 k-points, bands at 356 k-points): 14 s on 16 vCPUs (AMD EPYC).", "r²SCAN single point with density of states (11 atoms, 135 k-points, 1,080-point k-mesh for the density of states): 10 s on 16 vCPUs (AMD EPYC).", "r²SCAN+SOC single point with density of states (11 atoms, 135 k-points, 1,080-point k-mesh for the density of states): 43 s on 16 vCPUs (AMD EPYC).", "Together these used 49 vCPU-minutes."]}}